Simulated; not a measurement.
{"formula": "Co3Rh2", "space_group": "C2/m", "property": "electric field gradients and quadrupole couplings", "method": {"name": "r²SCAN", "program": "dft", "known_error": "In our tests on 74 crystals, none a known magnet or with a U, 83 quadrupole couplings lay typically 10% from the measured ones, but small ones can be far off, and in four salts with nearly degenerate d orbitals Fe's Mössbauer splittings were mostly 1.6 to 3 times too large."}, "notes": ["The gradients are for atoms at rest. Vzz is the tensor's principal value of largest size. A coupling is the size of eQVzz/h, for the isotope's tabulated quadrupole moment Q (Stone, IAEA, INDC(NDS)-0833, 2021). A site's number counts its element's sites in the structure's order.", "The gradients are those of the magnetic state, whose order, uneven filling of the orbitals or slight distortion can give a site a gradient or an asymmetry that the structure's symmetry forbids. Where it makes a site's atoms differ, the largest is given. An NQR line leaves out the hyperfine field of that order, which would split it.", "The remaining notes are on the crystal's structure and ground state.", "r²SCAN puts the magnetic metals Cr, Fe and Co too low in energy beside many of their compounds, so one that has been made can seem unstable, most of all where that element is among its competing phases.", "r²SCAN can give a metal moments that are too large, or that the real one lacks, and can choose the wrong order."], "caution": "Some of these results are doubtful; see the notes after them.", "structure": {"cell": {"a": 8.178, "b": 3.65, "c": 5.785, "beta": 134.14}, "sites": [["Co", "2a", 0, 0, 0], ["Co", "4i", 0.2015, 0, 0.5988], ["Rh", "4i", 0.4071, 0, 0.203]], "relaxed_in": "r²SCAN", "starting_structure": "a calculated one from the Alexandria database"}, "values": {"sites": {"Co1": {"Vzz_1e21_V_per_m2": -1.47, "asymmetry": 0.82, "Vzz_axis": "at 85° to its shortest bond (to Rh)", "isotope": "59Co", "quadrupole_coupling_size_MHz": 14.9, "highest_NQR_line_MHz": 2.97}, "Co2": {"Vzz_1e21_V_per_m2": -0.52, "asymmetry": 0.21, "Vzz_axis": "along its bonds to Co and Rh", "isotope": "59Co", "quadrupole_coupling_size_MHz": 5.31, "highest_NQR_line_MHz": 1.13}, "Rh": {"Vzz_1e21_V_per_m2": -1.56, "asymmetry": 0.06}}}, "ground_state": {"method": "r²SCAN", "program": "dft", "energy_above_hull_meV_per_atom": 49, "magnetic_order": "ferromagnetic"}, "notes_on_the_results": {"notes": ["By Löwdin's projections, Co1's d orbitals hold 7.64 electrons, and dxy + dx²−y² − (dxz + dyz)/2 − dz² is −0.13, with z along the axis of Vzz; Co2's d orbitals hold 7.64 electrons, and dxy + dx²−y² − (dxz + dyz)/2 − dz² is 0.00, with z along the axis of Vzz. These counts move charge from anions to cations, so they compare only between sites with like neighbours, and to about 0.03 electron. A positive imbalance makes Vzz more positive, but uneven p orbitals, which aren't counted, often outweigh it.", "At Rh, a coarser mesh of k-points may change the gradient by up to a quarter, or by 0.04 × 10²¹ V/m² where it is small.", "Where the asymmetry is near 1, Vzz's sign and axis say little.", "The remaining notes are on the crystal's structure and ground state.", "The ground state leaves out spin–orbit coupling, which is strong on Rh, and can change or remove the moments, and with them the order and any gap."]}, "run_times": {"this_property": ["r²SCAN single point with electric field gradients, 2 runs (5 atoms, spin-polarised): 68 s (6,600 k-points) and 97 s (3,072 k-points) on 16 vCPUs.", "r²SCAN single point (5 atoms, 1,440 k-points, spin-polarised): 23 s on 16 vCPUs (AMD EPYC).", "Together these used 50 vCPU-minutes."]}}